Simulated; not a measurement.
{"formula": "SrO", "space_group": "Fm-3m", "property": "the electronic and static permittivities, Born charges and optical vibrations at Γ", "method": {"name": "the dielectric response, starting from the crystal as relaxed in HSE06+D3", "program": "our DFT code", "run_in": "HSE06+D3", "as_run": ["Our DFT code calculated the response to a field and the vibrations at Γ by perturbation theory in HSE06+D3, for the relaxed crystal."], "by_quantity": ["birefringence: HSE06+D3, of the electrons alone, at long wavelengths; in size", "refractive index: HSE06+D3, of the electrons alone, at long wavelengths"], "in_general": "Perturbation theory gives the electronic permittivity and, except in most magnets, the Born charges. Where it can't take the ground state's functional, another stands in. Harmonic vibrations give the ions' part. Against measurements, r²SCAN's electronic permittivity was typically 5% off (HSE06's 2%), at worst 31% high or 66% low, and the top frequency 3%. Across 120 crystals, r²SCAN's static permittivity was typically 4% off below 20, and 21% above. Our DFT code gives the electrons' response and force constants. A repeat uses VASP. Our own scripts take slopes where runs give only forces or Berry phases, impose symmetry and sum rules, find the modes, and apply Gonze and Lee's formulas."}, "notes": ["Our DFT code calculated the response to a field and the vibrations at Γ by perturbation theory in HSE06+D3, for the relaxed crystal."], "values": {"electronic_permittivity": 3.39, "static_permittivity": 15.6, "refractive_index": 1.84, "birefringence": 0, "lowest_optical_vibration_at_Γ_in_cm⁻¹": 230, "highest_vibration_at_Γ_without_the_longitudinal_shift_in_cm⁻¹": 230, "highest_vibration_at_Γ_with_the_longitudinal_shift_in_cm⁻¹": 494}, "structure": {"cell": {"a": 5.089}, "sites": [["Sr", "4a", 0, 0, 0], ["O", "4b", 0.5, 0.5, 0.5]], "relaxed_in": "HSE06+D3", "starting_structure": "a measured one from the Crystallography Open Database"}, "notes_on_the_results": {"notes": ["Electronic permittivity ε∞, with the ions held: 3.39. Well below the gap and above the vibrations, the mean gives a refractive index of 1.840.", "Born charges in e, as means over directions: Sr +2.42, O −2.42.", "Static permittivity, with the ions free and the cell held: 15.6. The ions' part comes from the vibration at 230 cm⁻¹, whose kinetic energy is 85% O and 15% Sr.", "Optical vibrations at Γ, without the longitudinal shift, in cm⁻¹: 230* (×3). Those marked * are infrared-active. With the field that a long polar wave brings, the highest frequency in any direction is 494 cm⁻¹."]}, "run_times": {"this_calculation": ["Our DFT code, HSE06+D3 DFPT Γ-point phonons with their ground state (2 atoms, 7×7×7 k-mesh): 31 s on 16 vCPUs (Intel Xeon).", "Our DFT code, HSE06 single point (2 atoms, 4×4×4 k-mesh): 4 s on 16 vCPUs (Intel Xeon).", "Our DFT code, HSE06 DFPT permittivity and Born charges with their ground state (2 atoms, 4×4×4 k-mesh, 6×6×6 k-mesh for the field's response in a reduced basis, 4×4×4 k-mesh for the exact exchange in that response): 14 s on 16 vCPUs (Intel Xeon).", "Together these used 13 vCPU-minutes."]}}